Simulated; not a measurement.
{"formula": "Nd2Cu2O5", "space_group": "Pbam", "property": "band gap and magnetic moments under pressure", "method": {"name": "r²SCAN, from cells of slightly less and more volume with the shape and atoms relaxed, at 0 K", "program": "our DFT code", "known_error": "In our tests of r²SCAN on nine mostly stiff crystals without moments, the gap's dE/d ln V was on average 1.0 eV from the measured one and its dE/dP 7 meV per GPa, though a soft crystal's error per GPa can be many times that, and those tests say nothing of a magnet's slopes; none of those tests used our PAW files with 4f in the core."}, "notes": ["With 4f held in the core, the band edges are those of the other electrons, and the real crystal may have a 4f level between them.", "The remaining notes are on the crystal's structure and ground state.", "Nd is calculated as trivalent, with its 4f electrons held in the core, so their moment and levels are left out. Its PAW file is pslibrary's, regenerated with an added f projector that was set by agreement with VASP.", "r²SCAN can choose the wrong magnetic order, or give one to a crystal that really has none."], "caution": "Some of these results are doubtful; see the notes after them.", "values": {"gap_slope_with_pressure_meV_per_GPa": -4.6, "gap_slope_with_log_volume_eV": 0.65, "least_direct_gap_slope_with_log_volume_eV": 0.75, "log_moment_slope_with_log_volume": 0.38, "hydrostatic_bulk_modulus_GPa": 142}, "structure": {"cell": {"a": 5.667, "b": 10.08, "c": 3.769}, "sites": [["Nd", "4g", 0.1504, 0.1491, 0], ["Cu", "4h", 0.1902, 0.4053, 0.5], ["O", "2b", 0, 0, 0.5], ["O", "4g", 0.2231, 0.3998, 0], ["O", "4h", 0.0857, 0.7067, 0.5]], "relaxed_in": "r²SCAN", "starting_structure": "a calculated one from the Materials Project"}, "ground_state": {"method": "r²SCAN", "program": "our DFT code", "energy_above_hull_meV_per_atom": 31, "band_gap_eV": 0.92, "magnetic_order_without_4f_moments": "antiferromagnetic"}, "notes_on_the_results": {"notes": ["With 2% less and more volume (steps of 0.02 in ln V), and the shape and atoms relaxed, in the same magnetic order, the pressure changes by +2.95 and −2.73 GPa, which is a bulk modulus of 142 GPa. Each 1% of volume changes a by 0.55%, b by 0.28% and c by 0.16%.", "The r²SCAN gap changes by −16 meV when squeezed and by +10 meV when stretched, so dE/d ln V is 0.65 eV and dE/dP is −4.6 meV per GPa. The two sides differ, so that slope is rough.", "The least direct gap changes by −17 meV when squeezed and by +12 meV when stretched, so its dE/d ln V is 0.75 eV and its dE/dP is −5.3 meV per GPa.", "The integral of the spin density's size, which is 0.17 μB per atom, changes by −0.77% when squeezed and by +0.74% when stretched, so d ln m/d ln V is 0.38.", "A slope of under 1 eV in the volume is within the method's error, so even its sign is unsure.", "The remaining notes are on the crystal's structure and ground state.", "Another structure of this formula, one from Alexandria in space group C2/m, lies 5 meV per atom below the crystal.", "Without a U, the gap in r²SCAN of a compound with moments on an open d shell can be several times too narrow."]}, "run_times": {"this_property": ["Our DFT code, r²SCAN relaxation in a fixed cell, 8 runs (36 atoms, 90 k-points, spin-polarised): from 51 s (1 step) to 6.8 min (5 steps) on 16 vCPUs (Intel Xeon), summing to 17 min.", "Our DFT code, r²SCAN single point with band energies, 3 runs (36 atoms, 90 k-points, bands at 57 k-points, spin-polarised): 55 to 67 s each on 16 vCPUs (Intel Xeon), summing to 3.1 min.", "Together these used 5.4 vCPU-hours."]}}